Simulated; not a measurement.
{"formula": "Sr2Te2S5", "space_group": "P-1", "property": "band gap under pressure", "method": {"name": "r²SCAN+rVV10, from cells of slightly less and more volume with the shape and atoms relaxed, at 0 K", "program": "dft", "known_error": "In our tests of r²SCAN on nine mostly stiff crystals without moments, the gap's dE/d ln V was on average 1.0 eV from the measured one and its dE/dP 7 meV per GPa, though a soft crystal's error per GPa can be many times that."}, "notes": ["The slopes leave out spin–orbit coupling, which can change them.", "The remaining notes are on the crystal's structure and ground state.", "Without spin–orbit coupling, a narrow gap in r²SCAN+rVV10 of a compound of Sb, Te, Hg or Tl can be too wide as well as too narrow."], "caution": "Some of these results are doubtful; see the notes after them.", "structure": {"cell": {"a": 5.747, "b": 5.952, "c": 7.972, "alpha": 66.98, "beta": 79.7, "gamma": 84.4}, "sites": [["Sr", "2i", 0.3224, 0.6337, 0.2281], ["Te", "2i", 0.2268, 0.9337, 0.6986], ["S", "1a", 0, 0, 0], ["S", "2i", 0.196, 0.5766, 0.6333], ["S", "2i", 0.4153, 0.1601, 0.1716]], "relaxed_in": "r²SCAN+rVV10", "starting_structure": "a calculated one from the Alexandria database"}, "values": {"gap_slope_with_pressure_meV_per_GPa": -39.8, "gap_slope_with_log_volume_eV": 1.21, "least_direct_gap_slope_with_log_volume_eV": 0.87, "hydrostatic_bulk_modulus_GPa": 30.3}, "ground_state": {"method": "r²SCAN+rVV10", "program": "dft", "energy_above_hull_meV_per_atom": 86, "band_gap_eV": 0.69, "band_gap_with_spin_orbit_eV": 0.7, "magnetic_order": "none"}, "notes_on_the_results": {"notes": ["With 2% less and more volume (steps of 0.02 in ln V), and the shape and atoms relaxed, the pressure changes by +0.63 and −0.58 GPa, which is a bulk modulus of 30.3 GPa. Each 1% of volume changes a by 0.27%, b by 0.34% and c by 0.19%, and the angles too.", "The r²SCAN+rVV10 gap changes by −21 meV when squeezed and by +27 meV when stretched, so dE/d ln V is 1.21 eV and dE/dP is −39.8 meV per GPa.", "The least direct gap changes by −17 meV when squeezed and by +18 meV when stretched, so its dE/d ln V is 0.87 eV and its dE/dP is −28.8 meV per GPa.", "A slope of under 1 eV in the volume is within the method's error, so even its sign is unsure."]}, "run_times": {"this_property": ["r²SCAN+rVV10 relaxation in a fixed cell, 11 runs (9 atoms, 196 k-points): from 20 s (6 steps) to 56 s (5 steps) on 16 vCPUs, summing to 6.4 min.", "r²SCAN+rVV10 single point with band energies, 3 runs (9 atoms): from 8 s (112 k-points, bands at 100 k-points) to 16 s (96 k-points, bands at 80 k-points) on 16 vCPUs, summing to 35 s.", "Together these used 1.9 vCPU-hours."]}}